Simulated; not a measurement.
{"material": "Zr₅Pb₃ on SiGe(110)", "family": "metallic compounds on silicon and germanium", "design": {"semiconductor": "SiGe", "face": "(110)", "contact": "Zr5Pb3"}, "name": "Zr₅Pb₃ on SiGe(110)", "semiconductor": "SiGe", "semiconductor_face": "(110)", "contact": "Zr5Pb3", "contact_structure": "relaxed from COD 1522609", "contact_space_group": "P6_3/mcm", "spin": "none, so any magnetic order is left out", "terminating_element": null, "segregated_element": null, "method": "Periodic cells of alternating semiconductor and contact, each with two interfaces and its own orientation of the contact, which takes the strain. The learned potential PET-MAD chose each cell's endings and arrangement. Our DFT code then relaxed all but the semiconductor's middle in r²SCAN (PAW, 480 eV). A barrier joins r²SCAN's Fermi level to the bulk's HSE06 band edges through the electrostatic potential in that middle, with spin–orbit coupling in the valence edge. It and the interface energy are means of the cell's two interfaces. The interface energy is against the bulk semiconductor and the strained contact, whose strain energy is the learned potential's, at the chemical potentials given, which are in the middle of any range that is left free, and against the pure element for any added atoms. That with no reservoir has each cell at the potentials that favour it least, of those that the two crystals allow. A relaxation has settled once its forces are under 0.12 eV/Å and the next step promises under 0.03 eV, or once they are under 0.35 eV/Å and two steps have gained under 0.03 eV.", "check_against_measurements": {"summary": "This method failed its comparison with measurements on such contacts. Against published barriers of 12 compound contacts on Si and Ge, half of them sputtered nitrides and most with one reading, it was 0.30 eV off (root mean square). The difference between two contacts was 0.36 eV off, which is worse than the 0.26 eV of predicting none, and had the right sign in only 7 of 18 pairs that differ by 0.2 eV or more. Three of the nitrides, including the worst miss, had an amorphous layer at the interface, which the calculation lacks, but it fails without them too. SiGe and interface energies are unchecked. So these values are this method's, and aren't known to be a real contact's.", "properties": {}}, "notes": ["every interface is clean and at 0 K; the search lets the outer 3 to 4 Å of each crystal mix, which for a reactive metal can take up most or all of the contact, as that may be only 11 Å thick", "the search is short and can miss the lowest arrangement, and the barriers have no image lowering or band bending", "the k-mesh is shifted to leave out the zone's centre, so states at a band's very edge aren't sampled; a negative barrier means that the Fermi level lies in the band, and its size is rough", "VASP supplied the band edges' small steps from the k-mesh to the true extrema, and the spin–orbit shift", "SiGe is an ordered crystal, which stands for the alloy with equal parts"], "caution": "Some of these results are doubtful; see the notes after them.", "electron_barrier_eV": 0.8, "hole_barrier_eV": 0.23, "hse06_band_gap_eV": 1.03, "interface_energy_J_per_m2": -0.2, "interface_energy_with_no_reservoir_J_per_m2": 0.09, "values_are": "means over the cells", "cells_without_a_result": 0, "barrier_standard_error_eV": 0.14, "barrier_standard_error_is": "from the 0.14 eV by which such a contact's cells usually scatter", "chemical_potentials_against_the_elements_eV": {"Si": 0.01, "Ge": 0.01, "Zr": -0.3, "Pb": -0.52}, "cells": [{"contact_face": "(11-20)", "contact_strains_percent": [5.0, -5.5], "area_angstrom2": 87.0, "formula": "Ge54Pb18Si52Zr40", "electron_barrier_eV": 0.8, "hole_barrier_eV": 0.23, "interface_energy_J_per_m2": -0.2, "k_mesh": [6, 2, 1], "largest_force_eV_per_angstrom": 0.053, "relaxation_settled": true, "thickest_mixed_layer_angstrom": 1.9, "contact_atoms": 58, "contact_atoms_over_3.6_angstrom_from_the_semiconductors": 34, "structure_from_the_learned_potential": {"lattice_angstrom": [[0.0, 5.545, 0.0], [-15.682, 0.0, 0.0], [-0.605, -0.239, 40.754]], "species": ["Zr", "Pb", "Pb", "Zr", "Pb", "Zr", "Zr", "Zr", "Zr", "Zr", "Ge", "Si", "Ge", "Zr", "Zr", "Ge", "Ge", "Si", "Si", "Ge", "Ge", "Si", "Ge", "Si", "Ge", "Ge", "Si", "Ge", "Si", "Si", "Si", "Ge", "Si", "Si", "Ge", "Si", "Ge", "Ge", "Si", "Si", "Si", "Si", "Ge", "Ge", "Ge", "Ge", "Si", "Si", "Si", "Si", "Ge", "Ge", "Ge", "Ge", "Si", "Si", "Si", "Si", "Ge", "Ge", "Ge", "Ge", "Si", "Si", "Si", "Si", "Ge", "Ge", "Ge", "Ge", "Si", "Si", "Si", "Si", "Ge", "Ge", "Ge", "Ge", "Si", "Si", "Si", "Si", "Ge", "Ge", "Ge", "Ge", "Si", "Si", "Si", "Si", "Ge", "Ge", "Ge", "Ge", "Ge", "Si", "Si", "Ge", "Ge", "Si", "Si", "Ge", "Ge", "Ge", "Si", "Si", "Si", "Ge", "Ge", "Si", "Ge", "Ge", "Ge", "Si", "Zr", "Zr", "Zr", "Zr", "Si", "Si", "Ge", "Si", "Zr", "Zr", "Zr", "Zr", "Zr", "Zr", "Pb", "Pb", "Pb", "Zr", "Zr", "Pb", "Pb", "Zr", "Zr", "Pb", "Zr", "Zr", "Zr", "Zr", "Pb", "Zr", "Zr", "Pb", "Pb", "Zr", "Zr", "Pb", "Pb", "Zr", "Zr", "Pb", "Zr", "Zr", "Zr", "Zr", "Pb", "Zr", "Zr", "Pb", "Pb", "Zr"], "cartesian_positions_angstrom": [[-7.301, 2.309, -15.987], [-10.381, 2.307, -15.617], [-4.169, 2.354, -15.606], [-9.067, 5.069, -15.011], [-15.123, 2.385, -15.067], [-5.203, 5.117, -14.802], [-1.878, 3.772, -14.009], [-1.99, 0.977, -14.0], [-12.563, 3.728, -13.967], [-12.67, 0.985, -13.986], [-15.127, 5.22, -13.74], [-7.136, 3.653, -13.577], [-7.206, 0.95, -13.438], [-9.608, 2.425, -12.728], [-4.916, 2.329, -12.683], [-10.633, 5.284, -12.723], [-3.759, 4.977, -12.312], [-13.725, 2.522, -11.782], [-2.183, 2.577, -11.7], [-0.055, 3.911, -11.659], [-8.378, 4.627, -11.711], [-11.724, 3.694, -11.252], [-5.831, 1.612, -10.053], [-3.989, 5.585, -9.959], [-9.899, 1.588, -9.93], [-13.672, 1.232, -9.77], [-0.007, 5.47, -9.804], [-1.971, 1.32, -9.712], [-7.825, 0.295, -9.736], [-11.668, 5.46, -9.685], [-5.88, 2.781, -7.941], [-3.933, 4.166, -7.953], [-13.702, 2.723, -7.841], [-9.792, 2.81, -7.856], [-7.826, 4.215, -7.908], [-1.975, 2.768, -7.813], [0.011, 4.112, -7.831], [-11.756, 4.147, -7.72], [-11.753, 0.029, -5.834], [-7.821, -0.004, -5.898], [-3.939, -0.018, -5.936], [-0.003, -0.015, -5.885], [-13.729, 1.375, -5.864], [-9.77, 1.398, -5.897], [-5.878, 1.416, -5.926], [-1.975, 1.367, -5.868], [-9.802, 2.772, -3.921], [-5.881, 2.772, -3.921], [-1.96, 2.772, -3.921], [-13.722, 2.772, -3.921], [-11.762, 4.158, -3.921], [-7.841, 4.158, -3.921], [-3.921, 4.158, -3.921], [0.0, 4.158, -3.921], [-7.841, 0.0, -1.96], [-3.921, 0.0, -1.96], [0.0, 0.0, -1.96], [-11.762, 0.0, -1.96], [-9.802, 1.386, -1.96], [-5.881, 1.386, -1.96], [-1.96, 1.386, -1.96], [-13.722, 1.386, -1.96], [-5.881, 2.772, 0.0], [-1.96, 2.772, 0.0], [-13.722, 2.772, 0.0], [-9.802, 2.772, 0.0], [-7.841, 4.158, 0.0], [-3.921, 4.158, 0.0], [0.0, 4.158, 0.0], [-11.762, 4.158, 0.0], [-3.921, 0.0, 1.96], [0.0, 0.0, 1.96], [-11.762, 0.0, 1.96], [-7.841, 0.0, 1.96], [-5.881, 1.386, 1.96], [-1.96, 1.386, 1.96], [-13.722, 1.386, 1.96], [-9.802, 1.386, 1.96], [-1.96, 2.772, 3.921], [-13.722, 2.772, 3.921], [-9.802, 2.772, 3.921], [-5.881, 2.772, 3.921], [-3.921, 4.158, 3.921], [0.0, 4.158, 3.921], [-11.762, 4.158, 3.921], [-7.841, 4.158, 3.921], [-0.001, -0.097, 6.048], [-11.823, 0.016, 5.86], [-7.848, 0.047, 5.814], [-3.868, 0.016, 5.86], [-1.908, 1.391, 5.952], [-13.777, 1.395, 5.956], [-9.845, 1.374, 5.835], [-5.845, 1.373, 5.829], [-7.858, 4.125, 7.666], [-5.847, 2.867, 7.68], [-9.854, 2.85, 7.7], [-3.852, 4.175, 7.805], [-11.83, 4.183, 7.811], [-1.942, 2.743, 7.988], [-13.742, 2.75, 7.992], [-15.685, 4.152, 8.22], [-5.926, 1.302, 9.414], [-9.762, 1.355, 9.505], [-7.859, 5.44, 9.604], [-3.894, 5.577, 9.758], [-11.782, 5.582, 9.767], [-2.047, 1.664, 10.23], [-13.646, 1.657, 10.228], [-15.683, 4.363, 10.956], [-10.5, 4.554, 11.5], [-5.177, 4.592, 11.517], [-6.486, 2.137, 11.654], [-9.211, 2.139, 11.71], [-7.85, 4.678, 12.172], [-0.006, 1.486, 12.088], [-13.199, 4.611, 12.266], [-2.484, 4.602, 12.269], [-12.553, 1.858, 12.503], [-3.132, 1.855, 12.519], [-15.68, 3.826, 13.529], [-7.859, 1.959, 13.821], [-10.368, 0.605, 13.847], [-5.321, 0.613, 13.867], [-5.267, 3.352, 13.914], [-10.416, 3.342, 13.906], [-13.842, 2.117, 14.871], [-1.836, 2.123, 14.876], [-7.846, 4.759, 15.132], [-12.656, 4.86, 15.433], [-3.024, 4.863, 15.427], [-15.68, 4.985, 15.955], [-7.842, 2.0, 16.632], [-10.928, 2.032, 16.54], [-4.756, 2.04, 16.542], [-9.894, 4.809, 17.197], [-5.791, 4.815, 17.183], [-15.676, 2.163, 17.277], [-13.114, 0.694, 18.147], [-2.561, 0.699, 18.131], [-13.094, 3.49, 18.144], [-2.58, 3.497, 18.127], [-15.682, 4.878, 19.143], [-5.884, 2.09, 19.287], [-9.812, 2.077, 19.288], [-10.934, 4.856, 19.898], [-4.746, 4.87, 19.875], [-7.84, 4.858, 19.94], [-15.684, 2.099, 20.706], [-3.076, 2.097, 20.773], [-12.604, 2.088, 20.806], [-1.954, 4.871, 21.372], [-13.743, 4.861, 21.382], [-7.841, 2.089, 21.515], [-5.259, 0.724, 22.496], [-10.397, 0.706, 22.522], [-5.255, 3.474, 22.494], [-10.404, 3.469, 22.53], [-7.78, 4.854, 23.421], [-13.755, 2.097, 23.498], [-1.976, 2.107, 23.469], [-3.081, 4.884, 24.111], [-12.633, 4.873, 24.124], [-15.704, 4.886, 24.078]]}, "structure_relaxed_in_r2scan": {"lattice_angstrom": [[0.0, 5.545, 0.0], [-15.682, 0.0, 0.0], [-0.573, -0.333, 40.644]], "species": ["Zr", "Pb", "Pb", "Zr", "Pb", "Zr", "Zr", "Zr", "Zr", "Zr", "Ge", "Si", "Ge", "Zr", "Zr", "Ge", "Ge", "Si", "Si", "Ge", "Ge", "Si", "Ge", "Si", "Ge", "Ge", "Si", "Ge", "Si", "Si", "Si", "Ge", "Si", "Si", "Ge", "Si", "Ge", "Ge", "Si", "Si", "Si", "Si", "Ge", "Ge", "Ge", "Ge", "Si", "Si", "Si", "Si", "Ge", "Ge", "Ge", "Ge", "Si", "Si", "Si", "Si", "Ge", "Ge", "Ge", "Ge", "Si", "Si", "Si", "Si", "Ge", "Ge", "Ge", "Ge", "Si", "Si", "Si", "Si", "Ge", "Ge", "Ge", "Ge", "Si", "Si", "Si", "Si", "Ge", "Ge", "Ge", "Ge", "Si", "Si", "Si", "Si", "Ge", "Ge", "Ge", "Ge", "Ge", "Si", "Si", "Ge", "Ge", "Si", "Si", "Ge", "Ge", "Ge", "Si", "Si", "Si", "Ge", "Ge", "Si", "Ge", "Ge", "Ge", "Si", "Zr", "Zr", "Zr", "Zr", "Si", "Si", "Ge", "Si", "Zr", "Zr", "Zr", "Zr", "Zr", "Zr", "Pb", "Pb", "Pb", "Zr", "Zr", "Pb", "Pb", "Zr", "Zr", "Pb", "Zr", "Zr", "Zr", "Zr", "Pb", "Zr", "Zr", "Pb", "Pb", "Zr", "Zr", "Pb", "Pb", "Zr", "Zr", "Pb", "Zr", "Zr", "Zr", "Zr", "Pb", "Zr", "Zr", "Pb", "Pb", "Zr"], "cartesian_positions_angstrom": [[-7.342, 2.462, -16.01], [-10.407, 2.417, -15.56], [-4.223, 2.476, -15.543], [-9.081, 5.169, -14.914], [-15.146, 2.466, -15.061], [-5.184, 5.253, -14.776], [-1.917, 3.862, -13.977], [-1.985, 1.076, -14.003], [-12.614, 3.815, -13.896], [-12.672, 1.087, -13.909], [-15.146, 5.275, -13.785], [-7.141, 3.774, -13.563], [-7.182, 1.101, -13.428], [-9.583, 2.431, -12.691], [-4.985, 2.54, -12.493], [-10.652, 5.313, -12.657], [-3.678, 5.178, -12.308], [-13.814, 2.547, -11.748], [-2.301, 2.538, -11.718], [-0.112, 3.943, -11.684], [-8.404, 4.465, -11.549], [-11.77, 3.644, -11.232], [-5.821, 1.623, -9.972], [-3.997, 5.578, -9.89], [-9.898, 1.59, -9.926], [-13.668, 1.216, -9.755], [-0.021, 5.466, -9.813], [-1.976, 1.322, -9.705], [-7.808, 0.294, -9.726], [-11.659, 5.45, -9.694], [-5.88, 2.794, -7.882], [-3.93, 4.161, -7.911], [-13.698, 2.721, -7.834], [-9.795, 2.813, -7.847], [-7.831, 4.224, -7.887], [-1.967, 2.773, -7.807], [0.016, 4.11, -7.835], [-11.76, 4.152, -7.715], [-11.756, 0.03, -5.825], [-7.826, 0.004, -5.881], [-3.928, -0.006, -5.914], [0.002, -0.016, -5.885], [-13.73, 1.374, -5.861], [-9.776, 1.397, -5.896], [-5.879, 1.407, -5.906], [-1.965, 1.37, -5.87], [-9.802, 2.772, -3.921], [-5.881, 2.772, -3.921], [-1.96, 2.772, -3.921], [-13.722, 2.772, -3.921], [-11.762, 4.158, -3.921], [-7.841, 4.158, -3.921], [-3.921, 4.158, -3.921], [0.0, 4.158, -3.921], [-7.841, 0.0, -1.96], [-3.921, 0.0, -1.96], [0.0, 0.0, -1.96], [-11.762, 0.0, -1.96], [-9.802, 1.386, -1.96], [-5.881, 1.386, -1.96], [-1.96, 1.386, -1.96], [-13.722, 1.386, -1.96], [-5.881, 2.772, 0.0], [-1.96, 2.772, 0.0], [-13.722, 2.772, 0.0], [-9.802, 2.772, 0.0], [-7.841, 4.158, 0.0], [-3.921, 4.158, 0.0], [0.0, 4.158, 0.0], [-11.762, 4.158, 0.0], [-3.921, 0.0, 1.96], [0.0, 0.0, 1.96], [-11.762, 0.0, 1.96], [-7.841, 0.0, 1.96], [-5.881, 1.386, 1.96], [-1.96, 1.386, 1.96], [-13.722, 1.386, 1.96], [-9.802, 1.386, 1.96], [-1.96, 2.772, 3.921], [-13.722, 2.772, 3.921], [-9.802, 2.772, 3.921], [-5.881, 2.772, 3.921], [-3.921, 4.158, 3.921], [0.0, 4.158, 3.921], [-11.762, 4.158, 3.921], [-7.841, 4.158, 3.921], [0.002, -0.095, 6.051], [-11.815, 0.019, 5.845], [-7.844, 0.058, 5.8], [-3.866, 0.023, 5.844], [-1.907, 1.382, 5.95], [-13.772, 1.382, 5.952], [-9.842, 1.374, 5.824], [-5.844, 1.373, 5.82], [-7.853, 4.15, 7.644], [-5.851, 2.886, 7.65], [-9.838, 2.864, 7.668], [-3.85, 4.166, 7.762], [-11.825, 4.167, 7.766], [-1.97, 2.711, 7.994], [-13.708, 2.714, 7.995], [-15.682, 4.092, 8.244], [-5.949, 1.349, 9.388], [-9.731, 1.396, 9.475], [-7.852, 5.468, 9.57], [-3.967, 5.578, 9.678], [-11.702, 5.582, 9.677], [-2.147, 1.624, 10.24], [-13.537, 1.614, 10.236], [-15.68, 4.348, 10.859], [-10.45, 4.596, 11.465], [-5.236, 4.627, 11.473], [-6.543, 2.067, 11.642], [-9.186, 2.08, 11.704], [-7.85, 4.627, 12.122], [0.001, 1.473, 12.005], [-13.168, 4.711, 12.177], [-2.515, 4.71, 12.175], [-12.405, 1.986, 12.438], [-3.272, 1.987, 12.451], [-15.679, 3.862, 13.398], [-7.858, 2.14, 13.88], [-10.346, 0.64, 13.839], [-5.339, 0.644, 13.85], [-5.292, 3.41, 13.879], [-10.394, 3.403, 13.876], [-13.871, 2.139, 14.721], [-1.793, 2.143, 14.727], [-7.848, 4.821, 15.084], [-12.67, 4.891, 15.378], [-3.005, 4.894, 15.36], [-15.681, 5.036, 15.846], [-7.845, 2.064, 16.754], [-11.01, 2.081, 16.482], [-4.678, 2.086, 16.482], [-9.924, 4.859, 17.144], [-5.756, 4.864, 17.121], [-15.67, 2.19, 17.193], [-13.133, 0.723, 18.11], [-2.532, 0.726, 18.084], [-13.126, 3.53, 18.106], [-2.542, 3.533, 18.082], [-15.675, 4.916, 19.102], [-5.846, 2.12, 19.211], [-9.842, 2.11, 19.207], [-10.938, 4.886, 19.857], [-4.735, 4.895, 19.823], [-7.842, 4.882, 19.677], [-15.686, 2.134, 20.818], [-3.085, 2.123, 20.699], [-12.592, 2.119, 20.741], [-1.98, 4.895, 21.318], [-13.702, 4.891, 21.345], [-7.838, 2.113, 21.416], [-5.276, 0.76, 22.437], [-10.378, 0.734, 22.467], [-5.282, 3.496, 22.429], [-10.378, 3.479, 22.472], [-7.78, 4.899, 23.351], [-13.685, 2.092, 23.442], [-2.028, 2.114, 23.404], [-3.121, 4.894, 24.038], [-12.571, 4.867, 24.092], [-15.689, 4.87, 23.872]]}}], "notes_on_the_results": {"notes": ["in its cell the two crystals have mixed, so the interface isn't abrupt: the barrier there is that of the mixed layer found, and not of the contact's own crystal and face, and the interface energy includes the heat of that reaction, as far as this thin cell and short search let it go", "the search could add or remove atoms at the chemical potentials given, as if from a reservoir, and the interface energy includes what that gained; had the two crystals been their only source, with pure elements left over, the same cells would give 0.09 J/m², or less if those elements reacted in turn"]}, "run_times": ["structure search with the learned potential PET-MAD (164 atoms): 817 s on 16 vCPUs (AMD EPYC).", "r²SCAN relaxation in our DFT code (164 atoms): 395 s on 16 vCPUs (AMD EPYC).", "r²SCAN single point in our DFT code (164 atoms): 877 s on 60 vCPUs (Intel Xeon)."]}